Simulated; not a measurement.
{"formula": "Cu5Au6Zn", "space_group": "Immm", "property": "optical response and colour of a metal", "method": {"name": "r²SCAN", "program": "dft", "known_error": "In our tests on 21 metals, its reflectance near 633 nm missed the measured one by 4 percentage points in the median, but by 19 to 28 in copper, TiN and AuAl₂, and in an earlier test by 38 in VN."}, "notes": ["The spectrum is that of independent particles, without local fields or spin–orbit coupling. The free electrons' damping isn't calculated, but taken as 0.1 eV. The transitions between bands are smeared by 0.1 eV, and their lifetimes, which would smooth peaks and dips, are left out.", "A reflectance is a flat surface's at normal incidence, and the colour is that of its mirror reflection in daylight. They and ε are means over polarisations. The film is free-standing and has that mean ε, and the sunlight is AM1.5G. The sphere is far smaller than the wavelength, and a value for a range is a mean over photon energy. The dip is the lowest clear local minimum from 390 to 750 nm, and its place is only rough.", "r²SCAN puts the filled d bands of Cu and Au too high, so any transitions from them begin too low, in a true metal by some tenths of an eV.", "The lowest plasmon is taken as the first energy at which ε₁ rises through zero with an ε₂ under 2, or under 5 if that zero is sharp."], "structure": {"cell": {"a": 4.107, "b": 6.963, "c": 12.329}, "sites": [["Cu", "2a", 0, 0, 0], ["Cu", "4i", 0, 0, 0.3328], ["Cu", "4j", 0.5, 0, 0.1676], ["Au", "4h", 0, 0.2526, 0.5], ["Au", "8l", 0, 0.2488, 0.1671], ["Zn", "2d", 0.5, 0, 0.5]], "relaxed_in": "r²SCAN", "starting_structure": "a calculated one from the Alexandria database"}, "values": {"unscreened_plasma_energy_of_free_electrons_eV": 8.64, "least_unscreened_plasma_energy_over_polarisations_eV": 8.27, "polarisation_of_plasmon_and_onset": "none, as they are those of the mean ε", "lowest_plasmon_eV": null, "interband_onset_eV": null, "reflectance_percent": {"450 nm": 50, "550 nm": 66, "633 nm": 80, "650 nm": 83}, "permittivity_at_633_nm": {"ε1": -11, "ε2": 5.3}, "dip_in_reflectance": {"wavelength_nm": 400, "reflectance_percent": 44}, "interband_ε2": {"0.5 eV": 20, "0.75 eV": 12, "1 eV": 6.5, "1.25 eV": 3.1, "1.5 eV": 2.0, "2 eV": 4.7, "3 eV": 7.1, "5 eV": 4.8}, "plasmonic_quality_−ε1/ε2_at_633_nm": 2.2, "colour_CIELAB": {"L*": 85, "a*": 4, "b*": 15, "C*": 16}, "sunlight_absorbed_by_an_opaque_piece_percent": 19, "daylight_through_a_10_nm_film_percent": 47, "width_of_hyperbolic_range_eV": 0.0, "absorption_of_a_small_sphere_in_water_um2_per_um3": {"400 to 700 nm": 30, "700 to 1350 nm": 0.99}, "mean_interband_ε2_from_800_to_2500_nm": 7.3}, "ground_state": {"method": "r²SCAN", "program": "dft", "energy_above_hull_meV_per_atom": 0, "magnetic_order": "none"}, "notes_on_the_results": {"notes": ["The free electrons' plasma energy is 8.64 eV (8.8 along a, 8.3 along b and 8.9 along c). The mean ε₁ first rises through zero at 6.36 eV, but with an ε₂ of 4.3 that is too damped to count as a plasmon. With such a loss a zero counts only if its width is under a fifth of its energy, and this one's width is more than that energy. The mean ε has no plasmon up to 23 eV.", "Up to 8 eV, the mean ε₂ of the transitions between bands has a local peak of 8.2 at 3.4 eV. It is already over 1 at 0.3 eV, the lowest energy that is looked at, so no onset is given.", "At 633 nm, depending on the polarisation, it reflects 81% along a, 77% along b and 82% along c, a contrast of 4 points by the unrounded values.", "The absorption of a small sphere of it in water has no strong, clear peak between 0.5 and 5 eV, but rises to 80 μm² per μm³ by 5 eV. The sphere's plasmon needs ε₁ near −3.5 and a small ε₂.", "From 5.33 eV to 7.94 eV, ε₁ is negative for one polarisation and positive for another. But to count as hyperbolic it has to be larger in size than ε₂ in both, and no such range is 0.05 eV wide. Within that stretch it comes nearest at 6.16 eV, where ε is −0.14 + 4.3i along a, 0.22 + 4.5i along b and −0.22 + 4.3i along c."]}, "run_times": {"this_property": ["r²SCAN single point with independent-particle optics (12 atoms, 432 k-points, 169 bands, k·p interpolation between the k-points): 4.0 min on 4 vCPUs (Intel Xeon)."]}}